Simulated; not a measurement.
{"series": "Pt on C's site in 3C-SiC, at each charge, as a scatterer of heat", "what_changes": "the charge", "about": "These values are gathered from the members' own records, and the series may have further members that aren't given here. A pair of members is compared in the methods that have both. The methods disagree on it if two put it in opposite orders, each by more than any stated margin, and it's otherwise too close to tell if one is within that margin. Signs are counted likewise. A percentage is null where the mean size is within the margin. Agreement between methods doesn't show that they're right.", "quantities": [{"quantity": "the thermal resistivity that 1e20 defects per cm³ add at 300 K, in m K/kW", "methods_and_checks": ["Each value is from VASP's force constants in that method, our T-matrix for one defect, and phono3py's Boltzmann equation, with our own sum over the three lowest branches. HSE06 and PBEsol take part of their force constants from r²SCAN, so the three aren't independent. Scattering by free carriers is left out, and for dopants that give them the measured added resistivity is typically four times r²SCAN's. For other impurities r²SCAN's is typically off by a factor of 1.6, either way. Both missed our pass mark of 1.5. Defects nearly always lower the conductivity, so the tally of signs says little here."], "members": [{"member": "a charge of +2", "r²SCAN": 4.59, "HSE06": 4.39, "PBEsol": 4.63}, {"member": "a charge of +1", "r²SCAN": 5.21, "HSE06": 5.14}, {"member": "a charge of 0", "r²SCAN": 5.64, "HSE06": 5.55, "PBEsol": 5.88}], "agreement": {"all methods": {"on_each_member's_sign": {"agree": 3, "disagree": 0}, "on_each_pair's_order": {"agree": 3, "disagree": 0}}, "HSE06 against r²SCAN": {"on_each_member's_sign": {"agree": 3, "disagree": 0}, "on_each_pair's_order": {"agree": 3, "disagree": 0}, "mean_difference": -0.12, "mean_absolute_difference_as_percent_of_the_mean_size": 2.3, "mean_absolute_difference_in_changes_between_members_as_percent_of_their_mean_size": 12.4}, "PBEsol against r²SCAN": {"on_each_member's_sign": {"agree": 2, "disagree": 0}, "on_each_pair's_order": {"agree": 1, "disagree": 0}, "mean_difference": 0.14, "mean_absolute_difference_as_percent_of_the_mean_size": 2.7, "mean_absolute_difference_in_changes_between_members_as_percent_of_their_mean_size": 19.0}}}, {"quantity": "the fall in the conductivity, as a mean over directions, at 300 K with 1e20 defects per cm³, in per cent", "methods_and_checks": ["Each value is from VASP's force constants in that method, our T-matrix for one defect, and phono3py's Boltzmann equation, with our own sum over the three lowest branches. HSE06 and PBEsol take part of their force constants from r²SCAN, so the three aren't independent. Scattering by free carriers is left out, and for dopants that give them the measured added resistivity is typically four times r²SCAN's. For other impurities r²SCAN's is typically off by a factor of 1.6, either way. Both missed our pass mark of 1.5. Defects nearly always lower the conductivity, so the tally of signs says little here."], "members": [{"member": "a charge of +2", "r²SCAN": 68.7, "HSE06": 69.4, "PBEsol": 68.2}, {"member": "a charge of +1", "r²SCAN": 71.3, "HSE06": 72.6}, {"member": "a charge of 0", "r²SCAN": 72.9, "HSE06": 74.2, "PBEsol": 73.1}], "agreement": {"margin": 1.0, "all methods": {"on_each_member's_sign": {"agree": 3, "disagree": 0}, "on_each_pair's_order": {"agree": 3, "disagree": 0}}, "HSE06 against r²SCAN": {"on_each_member's_sign": {"agree": 3, "disagree": 0}, "on_each_pair's_order": {"agree": 3, "disagree": 0}, "mean_difference": 1.1, "mean_absolute_difference_as_percent_of_the_mean_size": 1.6, "mean_absolute_difference_in_changes_between_members_as_percent_of_their_mean_size": 14.3}, "PBEsol against r²SCAN": {"on_each_member's_sign": {"agree": 2, "disagree": 0}, "on_each_pair's_order": {"agree": 1, "disagree": 0}, "mean_difference": -0.15, "mean_absolute_difference_as_percent_of_the_mean_size": 0.5, "mean_absolute_difference_in_changes_between_members_as_percent_of_their_mean_size": 16.7}}}, {"quantity": "the guest's mean stiffness against being moved alone, as a change in per cent from that of the atom that it replaces", "methods_and_checks": ["Each value is from VASP's force constants in that method, our T-matrix for one defect, and phono3py's Boltzmann equation, with our own sum over the three lowest branches. HSE06 and PBEsol take part of their force constants from r²SCAN, so the three aren't independent. Scattering by free carriers is left out, and for dopants that give them the measured added resistivity is typically four times r²SCAN's. For other impurities r²SCAN's is typically off by a factor of 1.6, either way. Both missed our pass mark of 1.5."], "members": [{"member": "a charge of +2", "r²SCAN": -7.0, "HSE06": -12.0, "PBEsol": -8.0}, {"member": "a charge of +1", "r²SCAN": -10.0, "HSE06": -15.0}, {"member": "a charge of 0", "r²SCAN": -11.0, "HSE06": -15.0, "PBEsol": -12.0}], "agreement": {"margin": 2.0, "all methods": {"on_each_member's_sign": {"agree": 3, "disagree": 0}, "on_each_pair's_order": {"agree": 2, "disagree": 0, "too_close_to_tell": 1}}, "HSE06 against r²SCAN": {"on_each_member's_sign": {"agree": 3, "disagree": 0}, "on_each_pair's_order": {"agree": 2, "disagree": 0, "too_close_to_tell": 1}, "mean_difference": -4.67, "mean_absolute_difference_as_percent_of_the_mean_size": 50.0, "mean_absolute_difference_in_changes_between_members_as_percent_of_their_mean_size": 25.0}, "PBEsol against r²SCAN": {"on_each_member's_sign": {"agree": 2, "disagree": 0}, "on_each_pair's_order": {"agree": 1, "disagree": 0}, "mean_difference": -1.0, "mean_absolute_difference_as_percent_of_the_mean_size": 11.1, "mean_absolute_difference_in_changes_between_members_as_percent_of_their_mean_size": 0.0}}}]}